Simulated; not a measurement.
{"stack_from_the_bottom_up": "NiAl(110) | about 10 Å of melt-quenched TaN | NiAl(110)", "subject": "The electrical resistance and the adhesion of a thin melt-quenched film between two conductors, as at the floor of a via in a chip's wiring.", "series": ["Conductors on both sides of about 10 Å of melt-quenched TaN (what changes is the conductor)", "Films of melt-quenched TaN between two crystals of NiAl(110) (what changes is the film's thickness)", "Liners between two crystals of NiAl(110) (what changes is the liner, which is one sheet, a film of about 1 nm, or a few such films)"], "method": {"structure": "Plane-wave PAW r²SCAN in our DFT code, at 0 K, with a smooth cutoff centred on 510 eV and no spin–orbit coupling. The slab has 238 atoms and 93 Å², with vacuum beyond it and a dipole correction. Its crystals share one plane lattice, at which each bulk was relaxed along the normal. Each lead's outer planes keep that bulk's spacing, and the upper ones move as one block. The rest was relaxed with 8 k-points in the plane and 0.2 eV of Gaussian smearing, without spin.", "search": "The film's atoms were placed at random and heated to 5250 K between frozen leads, at a chosen density, on the learned potential PET-MAD-XS. It was cooled at once or within up to 7 ps (with every mass set to 40 u), and then briefly warmed to 700 K with the leads and its thickness free. Of 45 such quenches, PET-MAD picked the lowest that kept both leads whole and were nowhere much ordered, or else the least ordered. r²SCAN relaxed 3, which can order one further, and its lowest is given. So they're small samples of a very fast quench, chosen against order, and neither the film's lowest form nor a deposited film.", "resistance": "Landauer transmission at zero bias between two semi-infinite perfect crystals, from plane-wave PAW DFT in our DFT code, in r²SCAN, PBEsol and LAK (the meta-GGA of Lebeda, Aschebrock and Kümmel), all on one structure. The junction's potential comes from a slab of 398 atoms, with about 15 Å or more of each crystal, k-points that span 38 Å or more, a Gaussian smearing of 0.1 eV and no search for lower electronic states. Each crystal's potential comes from a bulk run of its own. The plane waves fade out smoothly around 510 eV in r²SCAN, 480 eV in PBEsol and 570 eV in LAK. The conductance per area, G, is averaged over the electrons' energies at 300 K, with the atoms at rest, and is summed over 52 inequivalent k-points in r²SCAN, on a fixed mesh of 10×10. With G₁ and G₂ the perfect crystals' ballistic conductances, the specific resistance is 1/G − (1/G₁ + 1/G₂)/2, a formula that takes the arriving electrons' directions to be randomised. 1 fΩ m² is 10⁻¹⁵ Ω m².", "adhesion": "The stack is parted at the weakest rigid cut that was found, which may run through the film, along one of its faces or just inside a lead. The rigid work of separation leaves each half's atoms as they were. The potentials ranked 88 partings, and r²SCAN their best 3. The relaxed work is the same cut's, and is lowered by any energy that the quenched film frees by rearranging, so that cut or another may relax to much less. The whole film is also parted rigidly from each lead, which strips off any of its light atoms that have bonded to that lead, and can leave one with no neighbour. Each half keeps the stack's plane lattice, and for the relaxed work was shaken and relaxed by r²SCAN, with no search for reconstructions. The energies are single points with 20 k-points and 0.15 eV of smearing, extrapolated to none, each with a search for lower electronic states, which tries other magnetic orders in r²SCAN only. PBEsol and RPBE use r²SCAN's structures, scaled evenly to their own mean volume of the two leads."}, "checks_and_errors": {"resistance": "This method missed its lab check. On sharp joins of 27 pairs of elemental metals, the main method differed from the resistances measured in cold, mostly sputtered multilayers by a factor of 1.8 on average, with 16 too high, and several off by over threefold. A magnet counted by a quarter of the sum of its two spins' resistances. Without the 4 pairs that mix most in those samples the mean factor was 1.6. Where two pairs' measurements differ by over 75%, it ordered them rightly 83% of the time. Through a layer of h-BN it was many orders of magnitude under the one measurement, whose transferred sheet may not have been in clean contact. We found no usable measurement for a conducting liner, a residue or a compound's join. As a second code, SIESTA with TBtrans repeated 88 of our smaller junctions in PBEsol, on the same structures and by the same formula. Of those, 53 had a liner or residue, and 81 were drawn at random. It gave no result on 2 more. It hadn't finished 2 more. Our DFT code's whole resistance differed from SIESTA's by a median 1.9%, and by at most 17%.", "adhesion": "Works of adhesion missed our lab check, on 12 similar pairs, nearly all with Cu. Clean cells at 0 K differed from the measurements, most of which were made hot, by 99% of their size on average (10 too high).", "our_tests_of_these_stacks": "In 12 stacks without a quenched film, longer leads with refined k-points moved the resistance by under 4%, but by 9% through graphene, and in eight denser k-points moved the work by under 1%. The other samples show how much the arrangement matters. No wider repeat or slower quench was tried.", "limits": "Each sample is one small periodic patch, whose atoms are at rest. Semilocal functionals can make an oxide or a nitride conduct too well."}, "layers_in_r²SCAN": {"lower NiAl": {"crystal": "CsCl type", "surface_cells": 8, "principal_strains_in_the_plane_percent": [0.0, 0.0], "strain_along_the_normal_percent": 0.0}, "TaN": {"atoms": {"Ta": 39, "N": 39}, "atoms_per_nm2": 84.1, "range_of_their_heights_A": 9.0}, "upper NiAl": {"crystal": "CsCl type", "surface_cells": 8, "principal_strains_in_the_plane_percent": [0.0, 0.0], "strain_along_the_normal_percent": 0.0, "least_angle_between_its_closest_rows_and_those_of_the_crystal_below_deg": 0}}, "resistance": {"by_method": {"r²SCAN": {"specific_resistance_fOhm_m2": 3.6, "conductance_per_fOhm_m2": 0.219, "perfect_crystal's_ballistic_conductance_per_fOhm_m2": 1.03, "percent_of_channels_reflected": 78.8, "change_in_the_resistance_on_every_other_k_point_percent": -1.1}, "PBEsol": {"specific_resistance_fOhm_m2": 3.42, "conductance_per_fOhm_m2": 0.2284, "perfect_crystal's_ballistic_conductance_per_fOhm_m2": 1.05, "percent_of_channels_reflected": 78.2, "change_in_the_resistance_on_every_other_k_point_percent": -1.2}, "LAK": {"specific_resistance_fOhm_m2": 3.76, "conductance_per_fOhm_m2": 0.2113, "perfect_crystal's_ballistic_conductance_per_fOhm_m2": 1.02, "percent_of_channels_reflected": 79.4, "change_in_the_resistance_on_every_other_k_point_percent": -0.6}}, "range_across_methods_as_percent_of_their_mean": 9.3, "what_it_adds_to_a_via_of_10_by_10_nm_in_r²SCAN_ohm": 36.0}, "adhesion": {"the weakest cut": {"rigid_work_of_separation_J_m2": {"r²SCAN": 3.34, "PBEsol": 3.5, "RPBE": 2.73}, "relaxed_work_of_separation_J_m2": {"r²SCAN": 2.17, "PBEsol": 2.34, "RPBE": 1.62}, "where": "The cut parts the whole film cleanly from the upper lead.", "work_functions_of_the_relaxed_faces_in_r²SCAN_eV": {"lower half": 3.94, "upper half": 4.85}}, "lower NiAl | TaN": {"rigid_work_of_parting_the_whole_film_from_that_lead_J_m2": {"r²SCAN": 3.51, "PBEsol": 3.68, "RPBE": 2.94}}, "TaN | upper NiAl": {"rigid_work_of_parting_the_whole_film_from_that_lead_J_m2": {"r²SCAN": 3.34, "PBEsol": 3.5, "RPBE": 2.73}}}, "other_samples": [{"r²SCAN_energy_over_the_given_form_J_m2": 0.705, "r²SCAN_specific_resistance_fOhm_m2": 4.69, "r²SCAN_rigid_work_of_separation_J_m2": 3.03, "r²SCAN_relaxed_work_of_separation_J_m2": 1.84, "notes": ["The film is disordered, apart from any layering.", "The cut parts the whole film cleanly from the lower lead.", "As the halves relaxed, 9 of the film's 78 atoms moved by over 0.5 Å, and the furthest went 1.5 Å."]}, {"r²SCAN_energy_over_the_given_form_J_m2": 0.835, "r²SCAN_specific_resistance_fOhm_m2": 4.24, "r²SCAN_rigid_work_of_separation_J_m2": 3.29, "r²SCAN_relaxed_work_of_separation_J_m2": 2.12, "notes": ["The film is disordered, apart from any layering.", "The cut parts the whole film cleanly from the lower lead.", "As the halves relaxed, 22 of the film's 78 atoms moved by over 0.5 Å, and the furthest went 1.7 Å."]}], "with_copper_for_comparison": {"Cu(111) | about 10 Å of melt-quenched TaN | Cu(111)": {"specific_resistance_fOhm_m2": {"r²SCAN": 3.24, "PBEsol": 3.06, "LAK": 3.36}, "rigid_work_of_separation_J_m2": {"r²SCAN": 2.69, "PBEsol": 2.88, "RPBE": 2.06}, "notes": ["The cut parts the whole film cleanly from the upper lead."]}}, "bonds_and_charges_in_r²SCAN": {"TaN": {"its_atoms": {"Ta": {"atoms": 39, "mean_bader_charge_e": 1.7}, "N": {"atoms": 39, "mean_bader_charge_e": -1.71}}, "their_neighbours": {"N-N": {"shortest_A": 2.45}, "N-Al": {"shortest_A": 1.86, "within_2.3_A": {"for_each_atom": 0.2, "mean_A": 2.0}}, "N-Ni": {"shortest_A": 2.01, "within_2.41_A": {"for_each_atom": 0.1, "mean_A": 2.06}}, "N-Ta": {"shortest_A": 1.98, "within_2.59_A": {"for_each_atom": 4.7, "mean_A": 2.17}}, "Ta-N": {"shortest_A": 1.98, "within_2.59_A": {"for_each_atom": 4.7, "mean_A": 2.17}}, "Ta-Al": {"shortest_A": 2.71, "within_3.19_A": {"for_each_atom": 0.7, "mean_A": 2.97}}, "Ta-Ni": {"shortest_A": 2.42, "within_3.3_A": {"for_each_atom": 0.7, "mean_A": 2.82}}, "Ta-Ta": {"shortest_A": 2.73, "within_3.48_A": {"for_each_atom": 7.8, "mean_A": 3.09}}}, "the_leads'_atoms_that_it_touches_beyond_that_range": {"Al": {"atoms": 16, "mean_bader_charge_e": 1.69}, "Ni": {"atoms": 16, "mean_bader_charge_e": -1.7}}}, "the leads' deeper relaxed planes": {"lower NiAl": {"Al": {"atoms": 16, "mean_bader_charge_e": 1.91}, "Ni": {"atoms": 16, "mean_bader_charge_e": -1.88}}, "upper NiAl": {"Ni": {"atoms": 16, "mean_bader_charge_e": -1.92}, "Al": {"atoms": 16, "mean_bader_charge_e": 1.93}}}, "net_bader_charge_e_per_nm2": {"lower NiAl": -0.2, "TaN": -0.6, "upper NiAl": 0.8}}, "notes": ["The film is disordered, apart from any layering: in its most ordered slice of 16 heavy atoms, the strongest Bragg peak off the normal has 0.81 of a lattice's amplitude, against 0.71 for random places.", "Of its 39 N atoms, the lower lead bonds to 3 and the upper to 4.", "As the halves relaxed, 3 of the film's 78 atoms moved by over 0.5 Å, and the furthest went 1.3 Å.", "r²SCAN found moments of up to 1.0 μB in the rigid lower half, counting the slab's far faces.", "PBEsol found moments of up to 0.9 μB in the rigid lower half, counting the slab's far faces.", "RPBE found moments of up to 1.0 μB in the rigid lower half, counting the slab's far faces."], "structure": {"about": "The relaxed slab. Its first 32 atoms and its next 32 are perfect crystal, which the lower and the upper lead continue.", "cell_A": [[9.9204, 0.0, 0.0], [3.3068, 9.353, 0.0], [0.0, 0.0, 42.0]], "atoms_A": [["Al", 9.094, 4.676, 8.525], ["Al", 2.48, 7.015, 8.525], ["Al", 2.48, 0.0, 8.525], ["Al", 5.787, 2.338, 8.525], ["Al", 0.827, 2.338, 8.525], ["Al", 4.133, 4.676, 8.525], ["Al", 7.44, 7.015, 8.525], ["Al", 7.44, 0.0, 8.525], ["Ni", 6.614, 4.676, 8.525], ["Ni", 9.92, 7.015, 8.525], ["Ni", 0.0, 0.0, 8.525], ["Ni", 3.307, 2.338, 8.525], ["Ni", 8.267, 2.338, 8.525], ["Ni", 1.653, 4.676, 8.525], ["Ni", 4.96, 7.015, 8.525], ["Ni", 4.96, 0.0, 8.525], ["Al", 7.44, 3.507, 6.5], ["Al", 10.747, 5.846, 6.5], ["Al", 4.133, 8.184, 6.5], ["Al", 4.133, 1.169, 6.5], ["Al", 9.094, 1.169, 6.5], ["Al", 2.48, 3.507, 6.5], ["Al", 5.787, 5.846, 6.5], ["Al", 9.094, 8.184, 6.5], ["Ni", 4.96, 3.507, 6.5], ["Ni", 8.267, 5.846, 6.5], ["Ni", 11.574, 8.184, 6.5], ["Ni", 1.653, 1.169, 6.5], ["Ni", 6.614, 1.169, 6.5], ["Ni", 9.92, 3.507, 6.5], ["Ni", 3.307, 5.846, 6.5], ["Ni", 6.614, 8.184, 6.5], ["Ni", 1.826, 2.097, 33.046], ["Ni", 5.133, 4.435, 33.046], ["Ni", 8.44, 6.774, 33.046], ["Ni", 11.747, 9.112, 33.046], ["Ni", 6.786, 9.112, 33.046], ["Ni", 6.786, 2.097, 33.046], ["Ni", 10.093, 4.435, 33.046], ["Ni", 3.48, 6.774, 33.046], ["Al", 4.306, 2.097, 33.046], ["Al", 7.613, 4.435, 33.046], ["Al", 10.92, 6.774, 33.046], ["Al", 4.306, 9.112, 33.046], ["Al", 9.267, 9.112, 33.046], ["Al", 9.267, 2.097, 33.046], ["Al", 2.653, 4.435, 33.046], ["Al", 5.96, 6.774, 33.046], ["Ni", 3.48, 3.266, 35.071], ["Ni", 6.786, 5.604, 35.071], ["Ni", 10.093, 7.943, 35.071], ["Ni", 10.093, 0.928, 35.071], ["Ni", 5.133, 0.928, 35.071], ["Ni", 8.44, 3.266, 35.071], ["Ni", 11.747, 5.604, 35.071], ["Ni", 5.133, 7.943, 35.071], ["Al", 5.96, 3.266, 35.071], ["Al", 9.267, 5.604, 35.071], ["Al", 12.573, 7.943, 35.071], ["Al", 2.653, 0.928, 35.071], ["Al", 7.613, 0.928, 35.071], ["Al", 10.92, 3.266, 35.071], ["Al", 4.306, 5.604, 35.071], ["Al", 7.613, 7.943, 35.071], ["Al", 4.052, 8.151, 14.675], ["Al", 3.93, 1.191, 14.686], ["Al", 7.337, 3.569, 14.466], ["Al", 10.97, 6.024, 14.922], ["Al", 5.927, 5.915, 14.519], ["Al", 9.189, 8.15, 14.591], ["Al", 8.917, 1.183, 14.574], ["Al", 2.327, 3.478, 15.045], ["Ni", 11.542, 8.218, 14.265], ["Ni", 1.524, 1.197, 14.466], ["Ni", 4.818, 3.459, 14.634], ["Ni", 8.481, 5.837, 14.59], ["Ni", 3.533, 5.682, 14.65], ["Ni", 6.828, 8.154, 14.77], ["Ni", 6.478, 1.16, 14.645], ["Ni", 9.778, 3.47, 14.54], ["Al", 2.566, 6.891, 12.589], ["Al", 5.785, 9.314, 12.624], ["Al", 5.726, 2.356, 12.575], ["Al", 9.13, 4.678, 12.53], ["Al", 4.153, 4.645, 12.568], ["Al", 7.512, 7.033, 12.587], ["Al", 7.366, 0.069, 12.491], ["Al", 10.684, 2.349, 12.548], ["Ni", 10.003, 6.977, 12.543], ["Ni", 3.286, 9.304, 12.587], ["Ni", 3.231, 2.355, 12.657], ["Ni", 6.645, 4.719, 12.48], ["Ni", 1.689, 4.632, 12.863], ["Ni", 5.005, 6.979, 12.568], ["Ni", 4.919, 0.036, 12.631], ["Ni", 8.208, 2.372, 12.513], ["Al", 10.788, 5.803, 10.574], ["Al", 4.144, 8.178, 10.555], ["Al", 4.1, 1.182, 10.576], ["Al", 7.43, 3.52, 10.513], ["Al", 2.457, 3.513, 10.601], ["Al", 5.806, 5.859, 10.522], ["Al", 9.097, 8.199, 10.558], ["Al", 9.073, 1.153, 10.538], ["Ni", 8.314, 5.87, 10.531], ["Ni", 11.592, 8.141, 10.59], ["Ni", 1.628, 1.163, 10.575], ["Ni", 4.93, 3.518, 10.526], ["Ni", 9.903, 3.49, 10.497], ["Ni", 3.339, 5.834, 10.507], ["Ni", 6.617, 8.196, 10.573], ["Ni", 6.572, 1.202, 10.522], ["Ni", 10.191, 7.769, 27.01], ["Ni", 10.205, 0.857, 26.412], ["Ni", 3.302, 3.399, 26.767], ["Ni", 6.708, 5.629, 27.074], ["Ni", 11.721, 5.559, 27.304], ["Ni", 5.044, 7.988, 27.257], ["Ni", 5.254, 0.958, 26.977], ["Ni", 8.34, 3.216, 26.842], ["Al", 12.583, 7.921, 26.872], ["Al", 2.762, 0.954, 26.939], ["Al", 5.86, 3.295, 27.076], ["Al", 9.168, 5.482, 26.702], ["Al", 4.213, 5.629, 26.997], ["Al", 7.672, 7.984, 26.963], ["Al", 7.688, 0.881, 27.013], ["Al", 10.813, 3.249, 26.946], ["Ni", 11.707, 9.05, 29.014], ["Ni", 1.826, 2.126, 28.98], ["Ni", 5.117, 4.464, 29.037], ["Ni", 8.448, 6.698, 28.869], ["Ni", 3.459, 6.804, 29.021], ["Ni", 6.774, 9.121, 28.962], ["Ni", 6.786, 2.053, 29.013], ["Ni", 10.078, 4.421, 28.984], ["Al", 4.245, 9.209, 29.006], ["Al", 4.29, 2.107, 28.952], ["Al", 7.616, 4.393, 28.948], ["Al", 10.877, 6.779, 29.109], ["Al", 5.981, 6.756, 29.07], ["Al", 9.262, 9.075, 28.963], ["Al", 9.259, 2.081, 28.903], ["Al", 2.685, 4.373, 29.079], ["Ni", 10.069, 0.951, 31.01], ["Ni", 3.515, 3.257, 31.052], ["Ni", 6.793, 5.581, 31.045], ["Ni", 10.063, 7.952, 31.059], ["Ni", 5.125, 7.961, 31.025], ["Ni", 5.122, 0.913, 30.996], ["Ni", 8.436, 3.251, 30.998], ["Ni", 11.758, 5.604, 31.044], ["Al", 2.649, 0.936, 31.011], ["Al", 5.966, 3.253, 31.019], ["Al", 9.251, 5.594, 31.012], ["Al", 12.565, 7.953, 31.048], ["Al", 7.61, 7.927, 30.995], ["Al", 7.607, 0.917, 31.023], ["Al", 10.915, 3.264, 31.02], ["Al", 4.31, 5.618, 31.047], ["Ta", 2.278, 2.178, 24.451], ["Ta", 5.945, 6.661, 19.645], ["N", 7.143, 0.731, 18.087], ["N", 6.652, 6.39, 21.883], ["Ta", 11.574, 4.752, 21.984], ["N", 3.606, 7.951, 23.579], ["Ta", 4.285, 2.208, 21.848], ["N", 10.408, 4.995, 20.266], ["Ta", 7.607, 2.415, 16.92], ["N", 1.611, 3.231, 17.087], ["Ta", 8.835, 6.301, 21.559], ["N", 11.394, 7.547, 25.283], ["Ta", 12.073, 9.308, 24.249], ["N", 10.289, 5.999, 23.135], ["Ta", 6.745, 2.25, 24.741], ["N", 3.179, 5.288, 23.524], ["N", 2.656, 3.277, 21.081], ["Ta", 6.706, 8.526, 21.792], ["Ta", 3.356, 2.48, 17.677], ["Ta", 6.547, 0.041, 21.884], ["Ta", 5.408, 0.518, 16.939], ["Ta", 4.468, 6.561, 22.384], ["N", 9.274, 7.941, 17.539], ["N", 6.66, 0.233, 24.056], ["Ta", 5.48, 4.492, 16.82], ["Ta", 11.374, 8.567, 16.816], ["Ta", 9.511, 7.39, 24.444], ["N", 11.955, 9.344, 22.097], ["N", 5.561, 2.551, 17.575], ["Ta", 9.831, 4.425, 16.872], ["N", 4.584, 2.399, 24.04], ["Ta", 1.161, 3.128, 19.431], ["N", 7.419, 7.89, 25.119], ["Ta", 1.904, 0.304, 19.503], ["N", 0.794, 0.837, 24.438], ["N", 10.127, 7.712, 20.597], ["N", 4.921, 0.608, 20.647], ["N", 10.972, 3.632, 23.79], ["Ta", 11.59, 5.361, 24.884], ["Ta", 0.912, 0.264, 22.358], ["Ta", 5.212, 8.38, 24.875], ["N", 3.715, 8.469, 16.578], ["Ta", 8.102, 8.471, 19.294], ["N", 8.112, 6.33, 19.407], ["N", 3.646, 0.484, 18.223], ["Ta", 4.563, 0.346, 24.226], ["Ta", 6.135, 2.119, 19.572], ["N", 8.506, 2.172, 23.737], ["Ta", 8.91, 0.918, 19.052], ["Ta", 0.547, 1.36, 16.853], ["N", 6.448, 2.207, 21.799], ["N", 3.816, 4.548, 17.982], ["N", 5.663, 6.474, 17.526], ["Ta", 8.544, 2.181, 21.658], ["N", 12.064, 7.957, 18.661], ["Ta", 8.962, 4.221, 23.881], ["N", 5.441, 6.081, 25.581], ["N", 9.328, 2.785, 18.171], ["Ta", 10.243, 6.49, 18.699], ["Ta", 12.263, 7.889, 20.63], ["N", 2.89, 0.969, 22.852], ["N", 6.757, 4.179, 23.962], ["N", 2.895, 6.037, 21.077], ["N", 8.482, 8.084, 22.763], ["Ta", 6.796, 6.245, 24.096], ["Ta", 8.26, 4.22, 19.363], ["Ta", 4.683, 4.401, 24.458], ["N", 10.349, 1.577, 20.638], ["N", 7.643, 4.476, 17.294], ["N", 4.729, 8.066, 20.87], ["Ta", 5.755, 8.566, 17.043], ["N", 8.469, 4.237, 21.733], ["Ta", 3.487, 6.585, 17.564], ["Ta", 7.776, 6.55, 16.932], ["Ta", 6.283, 4.285, 21.852], ["N", 11.359, 6.168, 16.938], ["N", 6.17, 4.339, 19.707], ["Ta", 4.041, 4.513, 20.005]]}, "run_times": ["r²SCAN relaxation of a bulk crystal, in our DFT code (2 atoms): 10 s on 8 vCPUs (AMD EPYC).", "r²SCAN relaxation of the bulk crystals on their common plane lattice, in our DFT code (2 atoms): 12 s on 16 vCPUs (AMD EPYC).", "melting and quenching of the film with the learned potentials PET-MAD-XS and PET-MAD (238 atoms): 1,572 s on 16 vCPUs (Intel Xeon).", "r²SCAN relaxation of the stack, in our DFT code, 2 runs (238 atoms): 1,432 to 5,316 s each on 32 vCPUs (Intel Xeon).", "r²SCAN relaxation of the stack, in our DFT code (238 atoms): 121 s on one H100.", "r²SCAN single point, in our DFT code, 14 runs (158 to 238 atoms): 120 to 346 s each on one H100.", "search for the weakest rigid cut with the learned potentials PET-MAD-XS and PET-MAD, 3 runs (238 atoms): 196 to 249 s each on 16 vCPUs (AMD EPYC).", "r²SCAN single point, in our DFT code, 11 runs (48 to 80 atoms): 594 to 3,747 s each on 16 vCPUs (AMD EPYC, AMD EPYC 9R45, Intel Xeon, Intel Xeon 6975P-C, Intel Xeon Platinum 8488C).", "r²SCAN single point, in our DFT code, in which at least one calculation stopped for want of memory: 1,270 s on 32 vCPUs (AMD EPYC 9755).", "r²SCAN relaxation of one of the parted halves, in our DFT code, 3 runs (158 atoms): 41 to 85 s each on one H100.", "PBEsol relaxation of a bulk crystal, in our DFT code (2 atoms): 7 s on 16 vCPUs (AMD EPYC).", "PBEsol single point, in our DFT code, 4 runs (158 to 238 atoms): 60 to 79 s each on one H100.", "RPBE relaxation of a bulk crystal, in our DFT code (2 atoms): 10 s on 16 vCPUs (AMD EPYC).", "RPBE single point, in our DFT code, 4 runs (158 to 238 atoms): 59 to 94 s each on one H100.", "r²SCAN relaxation of one of the parted halves, in our DFT code, 3 runs (80 atoms): 243 to 299 s each on 16 vCPUs (Intel Xeon 6975P-C, Intel Xeon Platinum 8488C).", "PBEsol single point, in our DFT code, 3 runs (80 atoms): 619 to 846 s each on 16 vCPUs (Intel Xeon, Intel Xeon 6975P-C).", "RPBE single point, in our DFT code, 3 runs (80 atoms): 575 to 703 s each on 16 vCPUs (Intel Xeon, Intel Xeon 6975P-C).", "r²SCAN transmission in our DFT code, 3 runs (398 atoms): 204 to 251 s each on one H100.", "PBEsol transmission in our DFT code (398 atoms): 166 s on one H100.", "LAK transmission in our DFT code (398 atoms): 407 s on one H100."]}